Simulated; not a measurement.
{"formula": "Zr4Al11Ge", "space_group": "Pmmm", "property": "electric field gradients and quadrupole couplings", "method": {"name": "r²SCAN", "program": "dft", "known_error": "In our tests on 74 crystals, 83 quadrupole couplings of various elements lay typically 10% from the measured ones, and within 25% four times in five, though small ones can be far off."}, "notes": ["The gradients are for atoms at rest. Vzz is the tensor's principal value of largest size. A coupling is the size of eQVzz/h, for the isotope's tabulated quadrupole moment Q (Stone, IAEA, INDC(NDS)-0833, 2021). A site's number counts its element's sites in the structure's order."], "caution": "Some of these results are doubtful; see the notes after them.", "structure": {"cell": {"a": 3.976, "b": 4.016, "c": 17.219}, "sites": [["Zr", "2q", 0, 0, 0.1198], ["Zr", "2t", 0.5, 0.5, 0.3831], ["Al", "1b", 0.5, 0, 0], ["Al", "1d", 0.5, 0, 0.5], ["Al", "1e", 0, 0.5, 0], ["Al", "2q", 0, 0, 0.3664], ["Al", "2r", 0, 0.5, 0.2488], ["Al", "2s", 0.5, 0, 0.2488], ["Al", "2t", 0.5, 0.5, 0.1238], ["Ge", "1g", 0, 0.5, 0.5]], "relaxed_in": "r²SCAN", "starting_structure": "a calculated one, made by putting other elements into a structure from the Materials Project or the Crystallography Open Database and relaxing it with the learned potential PET-OMat"}, "values": {"sites": {"Zr1": {"Vzz_1e21_V_per_m2": -1.33, "asymmetry": 0.58, "isotope": "91Zr", "quadrupole_coupling_size_MHz": 5.67, "highest_NQR_line_MHz": 1.61}, "Zr2": {"Vzz_1e21_V_per_m2": 1.49, "asymmetry": 0.39, "isotope": "91Zr", "quadrupole_coupling_size_MHz": 6.34, "highest_NQR_line_MHz": 1.85}, "Al1": {"Vzz_1e21_V_per_m2": 2.28, "asymmetry": 0.05, "Vzz_axis": "along b", "isotope": "27Al", "quadrupole_coupling_size_MHz": 8.08, "highest_NQR_line_MHz": 2.42}, "Al2": {"Vzz_1e21_V_per_m2": 3.03, "asymmetry": 0.83, "Vzz_axis": "along a", "isotope": "27Al", "quadrupole_coupling_size_MHz": 10.7, "highest_NQR_line_MHz": 2.92}, "Al3": {"Vzz_1e21_V_per_m2": 2.25, "asymmetry": 0.05, "Vzz_axis": "along a", "isotope": "27Al", "quadrupole_coupling_size_MHz": 7.96, "highest_NQR_line_MHz": 2.39}, "Al4": {"Vzz_1e21_V_per_m2": 3.57, "asymmetry": 0.18, "Vzz_axis": "along c", "isotope": "27Al", "quadrupole_coupling_size_MHz": 12.7, "highest_NQR_line_MHz": 3.78}, "Al5": {"Vzz_1e21_V_per_m2": -0.86, "asymmetry": 0.67, "Vzz_axis": "along c", "isotope": "27Al", "quadrupole_coupling_size_MHz": 3.05, "highest_NQR_line_MHz": 0.852}, "Al6": {"Vzz_1e21_V_per_m2": -0.81, "asymmetry": 0.76, "Vzz_axis": "along c", "isotope": "27Al", "quadrupole_coupling_size_MHz": 2.88, "highest_NQR_line_MHz": 0.793}, "Al7": {"Vzz_1e21_V_per_m2": 3.04, "asymmetry": 0.01, "Vzz_axis": "along c", "isotope": "27Al", "quadrupole_coupling_size_MHz": 10.8, "highest_NQR_line_MHz": 3.24}, "Ge": {"Vzz_1e21_V_per_m2": 9.48, "asymmetry": 0.02, "isotope": "73Ge", "quadrupole_coupling_size_MHz": 44.9, "highest_NQR_line_MHz": 7.49}}}, "ground_state": {"method": "r²SCAN", "program": "dft", "energy_above_hull_meV_per_atom": 22, "magnetic_order": "none"}, "notes_on_the_results": {"notes": ["By Löwdin's projections, Al2's p orbital along the axis of Vzz holds 0.58 electrons, and the two across it 0.75 each on average; Al4's p orbital along the axis of Vzz holds 0.55 electrons, and the two across it 0.75 each on average; Al7's p orbital along the axis of Vzz holds 0.59 electrons, and the two across it 0.75 each on average. These counts move charge from anions to cations, so they compare only between sites with like neighbours, and to about 0.03 electron. In our tests an imbalance of under 0.2 electron followed the gradient poorly.", "At Zr1, Zr2 and Ge, a coarser mesh of k-points may change the gradient by up to a quarter, or by 0.04 × 10²¹ V/m² where it is small.", "Where the asymmetry is near 1, Vzz's sign and axis say little."]}, "run_times": {"this_property": ["r²SCAN single point with electric field gradients, 2 runs (16 atoms): 9 s (324 k-points) and 14 s (702 k-points) on 16 vCPUs (AMD EPYC).", "r²SCAN single point (16 atoms, 324 k-points): 10 s on 16 vCPUs (AMD EPYC).", "Together these used 8.8 vCPU-minutes."]}}